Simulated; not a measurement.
{"formula": "NbFe9Al2", "space_group": "P4/mmm", "property": "relaxed structure and formation energy", "method": {"name": "r²SCAN", "program": "dft", "known_error": "On magnetic metals in our tests, it missed measured formation enthalpies by 0.08 eV per atom and volumes by 2% on average. Its competing phases and elements may have used any of our builds. Put on one zero, their energies agreed within 0.13 meV per atom in nine of ten, but about one magnetic run in fifty ended in another state."}, "notes": ["A learned potential took the relaxation's first steps, and DFT finished it. No distortion of lower symmetry was looked for, except any that an order of spins or orbitals brings, so the crystal may be unstable against one.", "The hull is built from a list of measured and predicted phases of these elements, in the same method. Most of those were relaxed by a learned potential and then loosely by DFT, which in a few left the potential's cell as it was.", "In our tests the cohesive energies of 22 transition metals missed by 0.4 eV per atom on average, and a compound carries its elements' errors in proportion.", "The states at the Fermi level are averaged over about 0.1 eV.", "A label such as Fe1 counts that element's sites, in the structure's order.", "The formation energy is relative to bcc Nb, ferromagnetic bcc Fe and fcc Al.", "Our list of phases has no other structure of this formula, so none was compared.", "r²SCAN puts the magnetic metals Cr, Fe and Co too low in energy beside many of their compounds, so one that has been made can seem unstable, most of all where that element is among its competing phases. In our tests, the formation energies of CoSb, Co₂P, Zr₂Co, HfCo₂, FeGe, FeSi and Cr₃Si lay about 0.1 to 0.2 eV per atom above measured ones, but those of Pt's alloys with Cr or Fe (CrPt₃, FePt, FePt₃ and Fe₃Pt) lay about as far below.", "r²SCAN can give a metal moments that are too large, or that the real one lacks, and can choose the wrong order."], "structure": {"cell": {"a": 3.596, "c": 11.474}, "sites": [["Nb", "1a", 0, 0, 0], ["Fe", "1c", 0.5, 0.5, 0], ["Fe", "2e", 0, 0.5, 0.5], ["Fe", "2h", 0.5, 0.5, 0.3407], ["Fe", "4i", 0, 0.5, 0.1786], ["Al", "2g", 0, 0, 0.339]], "relaxed_in": "r²SCAN", "before_relaxation": {"source": "a guess, made by putting other elements into another crystal's structure, and relaxing or resizing it with learned potentials", "space_group": "P4/mmm", "cell": {"a": 3.687, "c": 10.961}, "sites": [["Nb", "1a", 0, 0, 0], ["Fe", "1c", 0.5, 0.5, 0], ["Fe", "2e", 0, 0.5, 0.5], ["Fe", "2h", 0.5, 0.5, 0.3423], ["Fe", "4i", 0, 0.5, 0.1808], ["Al", "2g", 0, 0, 0.34]]}}, "values": {"formation_energy_eV_per_atom": -0.062, "energy_above_hull_meV_per_atom": 93, "cohesive_energy_eV_per_atom": 4.7, "band_gap_eV": 0.0, "states_at_fermi_level_per_eV_per_atom": 0.4, "unenhanced_sommerfeld_coefficient_mJ_per_K2_per_mol_of_atoms": 0.94, "density_g_per_cm3": 7.27, "volume_Å3_per_atom": 12.36, "magnetic_order": "ferrimagnetic", "kind_of_order_is_decided_in_this_method": true, "net_moment_μB_per_formula_unit": 19.55, "dimensions_of_bonding": 3, "is_polar": false, "nearest_neighbours_Å": {"Fe–Al": 2.54, "Fe–Fe": 2.54, "Nb–Fe": 2.54}, "neighbours": {"Nb": "12 Fe (4 at 2.54 and 8 at 2.73 Å) [cuboctahedron]", "Fe1": "4 Nb at 2.54 Å and 8 Fe at 2.73 Å [cuboctahedron]", "Fe2": "8 Fe (4 at 2.54 and 4 at 2.56 Å) and 4 Al at 2.58 Å [cuboctahedron]", "Fe3": "4 Al at 2.54 Å and 8 Fe (4 at 2.56 and 4 at 2.59 Å) [cuboctahedron]", "Fe4": "8 Fe (4 at 2.54, 2 at 2.59 and 2 at 2.73 Å), 2 Al at 2.57 Å and 2 Nb at 2.73 Å [cuboctahedron]", "Al": "12 Fe (4 at 2.54, 4 at 2.57 and 4 at 2.58 Å) [cuboctahedron]"}, "shortest_distances_of_other_pairs_Å": {"Nb–Nb": 3.6, "Al–Al": 3.6, "Nb–Al": 3.89}, "lowest_mixture_of_other_formulas": [{"formula": "Fe5Al", "space_group": "C2/m", "share_of_atoms": 0.75, "formation_energy_eV_per_atom": -0.138, "structure_is_by_analogy": true}, {"formula": "Nb2Fe3Al", "space_group": "P6_3/mmc", "share_of_atoms": 0.25, "formation_energy_eV_per_atom": -0.202, "structure_is_from": "Alexandria"}], "energy_above_that_mixture_meV_per_atom": 93}, "run_times": {"relaxation_and_ground_state": ["The learned potential PET-OMat, first guess at the structure, which DFT may not use (12 atoms): 7 s on 4 vCPUs (Intel Xeon).", "r²SCAN single point, 3 runs (12 atoms, spin-polarised): from 38 s (256 k-points, light settings) to 1.7 min (288 k-points, light settings) on 4 vCPUs, summing to 3.2 min.", "r²SCAN relaxation, 6 runs (spin-polarised): from 15 s (12 atoms, 256 k-points, 6 steps) to 83 s (24 atoms, 128 k-points, 16 steps) on 16 vCPUs, summing to 4.3 min.", "r²SCAN single point, 14 runs (12 atoms, light settings): from 14 s (288 k-points) to 1.8 min (288 k-points, spin-polarised) on 4 vCPUs, summing to 9.2 min.", "r²SCAN single point, 13 runs (spin-polarised): from 11 s (12 atoms, 588 k-points) to 44 s (24 atoms, 144 k-points, light settings) on 16 vCPUs, summing to 4.8 min.", "r²SCAN single point with band energies (12 atoms, 588 k-points, bands at 149 k-points, spin-polarised): 12 s on 16 vCPUs (AMD EPYC).", "Together these used 3.3 vCPU-hours."]}}